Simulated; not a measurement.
{"subject": "a clean grain boundary", "material": "MgO (rock salt)", "boundary": "Σ3 (110) twist boundary", "method": "Plane-wave PAW DFT in our DFT code, at 0 K, without vibrations or spin–orbit coupling. The cell is a periodic bicrystal of 124 atoms, with two equivalent boundaries about 16 Å apart. r²SCAN relaxed its atoms (to 0.01 eV/Å, from a shaken start in place of the program's test for saddles) and its third vector, with the other two held at r²SCAN's bulk lattice. The boundary's energy is the bicrystal's excess over the perfect crystal, on the same k-points in the plane. The work of separation is the energy to part one boundary into two faces in 2 times its repeat, so it has no plastic work and no larger reconstruction. The faces are as the cut leaves them, and may keep part of the boundary. They may also be rough, or rebuild within that repeat as they relax. r²SCAN relaxed the faces on a coarser mesh, and their energy is on one as fine as the bicrystal's. Wherever its k-points in the plane aren't the bicrystal's, the work counts from a further single point of the bicrystal on them. The values in HSE06 and PBEsol are single points on r²SCAN's structures, scaled evenly to each method's own bulk volume. The bicrystal's mesh has 12 k-points (8 in HSE06), a Gaussian smearing of 0.01 eV is extrapolated to none, and the smooth cutoff's middle is 540 eV in r²SCAN, 510 eV in HSE06 and 510 eV in PBEsol. The search for lower electronic states was on for these energies.", "search": "Potentials only proposed the structures. 1,310 trials, many with annealing, varied the grains' slide and the boundary's number of atoms, in repeats of up to 2 coincidence cells, at the crystal's own composition. Most ran on the learned potential NEP89, and the learned potential PET-MAD ranked the best. The first two searches, which were independent, ended on the same energy. r²SCAN relaxed 4 candidates, and this is the lowest that ended soundly, or the simplest within 0.003 J/m² plus 0.7% of it. The cut is the weakest that the potential found in 703 trials, in the boundary's own repeat and a larger one. It tried flat and wavy cuts, and others from annealing which side each atom goes to, on a fitted count of broken bonds.", "lab_check": "Too few measurements could be compared to pass or fail our energies of oxides' boundaries. The mean error of r²SCAN was 0.83 J/m² for 2 loosely measured polycrystals, MgO and Al₂O₃ (45% of their size). Two or three ordered boundaries stood for each.", "our_tests": "These are of samples from all our crystals. Of 62 boundaries searched again, about three times as long and from other seeds, 4 fell by 3 to 5% in energy and no other by over 1%. In 30, grains 1.7 times as thick changed the energy by 1.3% on average (at most 6.5%), and the excess volume by 0.03 Å (10% of its mean). Relaxing 13 again, with no symmetry and the program's own tolerances and test for saddles, left 12 within 0.5%, while one grain of the other transformed. On six, VASP's r²SCAN was within 3% of our DFT code's in the work of separation, and in the energy within 4%, or 0.003 J/m² for a twin of 0.02.", "doubts": ["Its work of separation is an upper bound, as a larger repeat or a further search may find a weaker cut."], "geometry": {"disorientation_deg": 60, "lower_grain's_directions": {"x": "[1-12]", "y": "[1-1-1]"}, "r²SCAN_lattice_constants_A": [4.204, 4.204, 4.204], "in_series": ["twist on (110), at 70.5° (the twist angle)"]}, "boundary_energy_J_m2": {"r²SCAN": 2.531, "HSE06": 2.432, "PBEsol": 2.394}, "work_of_separation_J_m2": {"r²SCAN": 1.66, "HSE06": 1.48, "PBEsol": 1.54}, "agreement": "The methods agree on the sign of the boundary's energy, and span 5% of r²SCAN's value. The methods agree on the sign of the work of separation, and span 11% of r²SCAN's value.", "r²SCAN_plain_faces": {"about": "r²SCAN relaxed the perfect crystal's slab, 14 Å thick or more and in its smallest repeat, at the flat cut on this plane that the potential found weakest. Where the grains' planes differ, it's the mean of their two slabs. Those faces may be polar, and then lie far above the reconstructed ones that a real crystal would have. The work to those faces is the work of that cleaving less the boundary's energy.", "work_of_cleaving_the_perfect_crystal_J_m2": 4.96, "work_of_separation_to_those_faces_J_m2": 2.43}, "r²SCAN_form": {"about": "A bond joins unlike atoms within 2.63 Å, so any between like atoms go uncounted. An atom is disturbed if its nearest shells, of twelve or more atoms, lie, as a root mean square, over a tenth of the shortest bond from their places in either grain. A hole's radius is the distance from its middle to the nearest nucleus. Counts are for one boundary.", "excess_volume_A3_per_A2": 0.97, "repeat_in_coincidence_cells": 1, "repeat's_area_A2": 37.5, "the_boundary's_plane_is": "no mirror or glide plane", "disturbed_atoms_per_nm2": 64.0, "net_bonds_missing_per_nm2": 26.7, "bonds_cut_in_separation_per_nm2": 20.0, "shortest_distances_A": {"bicrystal": {"Mg–Mg": 2.77, "Mg–O": 1.92, "O–O": 2.82}, "bulk": {"Mg–Mg": 2.97, "Mg–O": 2.1, "O–O": 2.97}}, "roomiest_hole's_radius_A": {"bicrystal": 2.38, "bulk": 1.82}}, "r²SCAN_sites": {"about": "The 12 most disturbed of the boundary's unlike sites, and then the bulk's.", "columns": ["element", "height_over_the_boundary_A", "in_each_repeat", "bonds", "shortest_bond_A", "mean_bond_A", "voronoi_volume_A3", "bader_charge_e"], "rows": [["Mg", 0.6, 2, 5, 1.92, 2.13, 11.6, 1.74], ["O", 0.62, 2, 5, 1.95, 2.12, 11.9, -1.75], ["O", 0.83, 2, 4, 1.92, 1.95, 12.0, -1.71], ["Mg", 0.88, 2, 4, 1.95, 1.96, 12.0, 1.71], ["Mg", 2.29, 2, 5, 1.96, 2.06, 11.1, 1.73], ["O", 2.24, 2, 5, 1.95, 2.07, 11.3, -1.73], ["Mg", 2.15, 2, 6, 1.97, 2.15, 9.8, 1.74], ["Mg", 2.32, 2, 5, 1.99, 2.05, 11.0, 1.73], ["O", 2.32, 2, 5, 1.98, 2.03, 10.6, -1.73], ["O", 2.17, 2, 6, 1.97, 2.17, 10.1, -1.74], ["Mg", 3.63, 2, 6, 2.01, 2.1, 9.3, 1.74], ["O", 3.63, 2, 6, 2.05, 2.11, 9.4, -1.75], ["Mg", "bulk", null, 6, 2.1, 2.1, 9.3, 1.74], ["O", "bulk", null, 6, 2.1, 2.1, 9.3, -1.74]]}, "band_edges_eV": {"about": "The bicrystal's levels are of its sampled k-points alone, which can miss their extremes by tenths of an eV, and a level within about 0.05 eV of an edge can't be told from it. The grains' edges are the perfect crystal's, aligned by the potentials at the atoms in their middles, and where the grains differ, the edge nearer to midgap is taken, and their offset alone narrows the cell's gap. A level beyond its edge, or a gap wider than the crystal's, comes from that sampling or the thin grains, and means only that no level was found in the gap there.", "r²SCAN": {"gap": 3.68, "the_perfect_crystal's_gap": 5.69, "highest_filled_level_over_the_valence_edge": 0.27, "lowest_empty_level_over_the_conduction_edge": -1.69, "upper_grain's_edges_over_the_lower's": 0.05}, "HSE06": {"gap": 4.64, "the_perfect_crystal's_gap": 6.55, "highest_filled_level_over_the_valence_edge": 0.21, "lowest_empty_level_over_the_conduction_edge": -1.66, "upper_grain's_edges_over_the_lower's": 0.04}, "PBEsol": {"gap": 2.98, "the_perfect_crystal's_gap": 4.62, "highest_filled_level_over_the_valence_edge": 0.24, "lowest_empty_level_over_the_conduction_edge": -1.35, "upper_grain's_edges_over_the_lower's": 0.05}}, "r²SCAN_other_forms": [{"repeat_in_coincidence_cells": 2, "boundary_energy_J_m2": 2.633, "excess_volume_A3_per_A2": 0.98}, {"repeat_in_coincidence_cells": 1, "boundary_energy_J_m2": 2.678, "excess_volume_A3_per_A2": 0.99}], "r²SCAN_structure": {"about": "The relaxed bicrystal, in Cartesian Å. One boundary lies at z = 16.33, and the other at about -1.", "cell": [[5.149, 0.0, 0.0], [0.0, 7.281, 0.0], [-1.717, 0.34, 32.658]], "atoms": ["Mg 3.84 3.54 0.66", "O 2.16 4.92 0.69", "O 3.84 7.23 0.76", "Mg 2.20 1.31 0.80", "O 0.44 2.47 0.83", "Mg 0.39 5.98 0.84", "Mg 4.73 1.22 2.15", "O 1.28 7.28 2.15", "Mg 1.29 3.64 2.22", "O 4.71 4.84 2.23", "Mg 3.00 6.06 2.24", "O 3.01 2.44 2.26", "O 2.14 4.86 3.70", "Mg 3.87 3.63 3.71", "O 3.86 7.28 3.71", "Mg 2.15 1.22 3.72", "Mg 0.42 6.07 3.72", "O 0.44 2.42 3.73", "O 1.29 7.28 5.18", "Mg 4.72 1.22 5.19", "O 4.72 4.85 5.20", "Mg 1.29 3.64 5.20", "Mg 3.00 6.07 5.20", "O 3.01 2.43 5.20", "O 2.14 4.86 6.68", "O 3.86 7.28 6.68", "Mg 3.86 3.64 6.68", "Mg 2.15 1.22 6.68", "Mg 0.43 6.07 6.68", "O 0.43 2.43 6.69", "O 4.72 4.86 8.16", "Mg -0.43 1.21 8.16", "Mg 3.00 6.07 8.17", "O 1.29 7.28 8.17", "Mg 1.29 3.64 8.17", "O 3.00 2.43 8.17", "O 2.14 4.85 9.65", "Mg 2.15 1.21 9.65", "O 0.43 2.43 9.65", "Mg 3.86 3.64 9.65", "Mg 0.43 6.06 9.66", "O 3.86 7.28 9.67", "O -0.44 4.86 11.12", "Mg -0.42 1.21 11.13", "Mg 3.00 6.06 11.13", "O 1.29 7.28 11.14", "Mg 1.28 3.65 11.14", "O 3.01 2.42 11.15", "O 2.14 4.84 12.59", "Mg 2.15 1.22 12.61", "O 0.44 2.44 12.62", "Mg 3.86 3.64 12.63", "O 3.87 7.28 12.70", "Mg 0.42 6.06 12.70", "Mg -0.39 1.30 14.01", "O -0.44 4.81 14.02", "Mg 2.95 5.97 14.05", "O 1.31 7.33 14.09", "O 2.99 2.36 14.16", "Mg 1.31 3.74 14.19", "Mg 1.97 1.28 15.46", "O 2.31 4.83 15.50", "O 0.26 2.24 15.72", "Mg 4.08 4.04 15.73", "Mg 1.51 5.83 16.93", "O 2.83 0.35 16.95", "O -0.27 5.05 17.17", "Mg -0.60 1.32 17.21", "Mg 3.88 6.13 18.48", "O 0.41 0.24 18.50", "O 3.88 2.54 18.57", "Mg 0.37 3.90 18.62", "O 2.13 5.07 18.65", "Mg 2.18 1.30 18.65", "Mg 2.99 3.82 19.96", "O 1.29 2.60 19.96", "Mg 1.29 6.24 20.04", "O 3.01 7.44 20.05", "Mg -0.43 1.38 20.05", "O -0.44 5.03 20.08", "O 0.44 7.46 21.52", "O 3.86 2.60 21.52", "Mg 3.85 6.23 21.52", "Mg 0.42 3.82 21.54", "Mg 2.16 1.39 21.54", "O 2.14 5.02 21.55", "O 1.29 2.60 22.99", "Mg 3.00 3.81 23.00", "Mg 1.29 6.23 23.01", "Mg -0.43 1.38 23.01", "O 3.00 7.45 23.01", "O -0.43 5.03 23.02", "O -1.29 2.60 24.49", "O 0.43 7.45 24.49", "Mg 3.86 6.24 24.50", "Mg 2.15 1.39 24.50", "Mg 0.43 3.81 24.51", "O 2.14 5.03 24.51", "O 1.30 2.60 25.96", "Mg 1.27 6.24 25.97", "Mg 3.01 3.80 25.97", "Mg -0.42 1.40 25.99", "O -0.43 5.03 25.99", "O 2.99 7.44 25.99", "O -1.28 2.59 27.43", "Mg -1.29 6.24 27.45", "O 0.42 7.46 27.46", "Mg 2.15 1.38 27.47", "O 2.14 5.03 27.54", "Mg 0.44 3.81 27.55", "Mg 1.25 6.32 28.86", "O 1.30 2.55 28.86", "Mg 3.06 3.72 28.89", "O -0.45 5.08 28.93", "O 3.02 7.38 29.01", "Mg -0.45 1.49 29.03", "Mg -1.11 6.30 30.30", "O -1.45 2.57 30.34", "O 0.60 7.27 30.56", "Mg 1.92 1.79 30.58", "Mg -0.65 3.58 31.77", "O 3.17 5.38 31.79", "O 1.12 2.79 32.01", "Mg 1.46 6.35 32.05"]}, "run_times": ["search for the boundary's low forms, on the learned potential NEP89 (in LAMMPS) and the learned potential PET-MAD, 2 runs: 1,279 to 1,391 s each on 16 vCPUs (AMD EPYC, Intel Xeon).", "r²SCAN relaxation of the bulk, in our DFT code (2 atoms): 5 s on 16 vCPUs (AMD EPYC).", "r²SCAN relaxation of one form of the boundary, with single points of it and of the perfect crystal, in our DFT code, 3 runs (124 to 134 atoms): 113 to 282 s each on 16 vCPUs (Intel Xeon).", "r²SCAN relaxation of one form of the boundary, with single points of it and of the perfect crystal, in our DFT code (248 atoms): 95 s on 32 vCPUs (AMD EPYC).", "r²SCAN single points of the bicrystal and the perfect crystal, in our DFT code, 2 runs (124 to 130 atoms): 126 to 195 s each on 16 vCPUs (AMD EPYC, Intel Xeon).", "search for the weakest cut, on the learned potential PET-MAD, 2 runs (124 to 248 atoms): 144 to 273 s each on 16 vCPUs (AMD EPYC).", "r²SCAN relaxation and single point of the cleaved cell, in our DFT code (124 atoms): 212 s on 16 vCPUs (AMD EPYC).", "search for the weakest cut, by annealing on broken bonds and then on the learned potential PET-MAD, 2 runs (124 to 248 atoms): 267 to 670 s each on 16 vCPUs (Intel Xeon).", "r²SCAN relaxation and single point of the cleaved cell, in our DFT code (248 atoms): 25 s on one H100.", "r²SCAN single point of the bicrystal, on the k-points of its wider cleaved cell, in our DFT code (124 atoms): 14 s on one H100.", "HSE06 relaxation of the bulk, in our DFT code (2 atoms): 25 s on 16 vCPUs (AMD EPYC).", "HSE06 single points of the bicrystal and the perfect crystal, in our DFT code (124 atoms): 68 s on one H100.", "HSE06 single point of the cleaved cell, in our DFT code (248 atoms): 96 s on one H100.", "PBEsol relaxation of the bulk, in our DFT code (2 atoms): 5 s on 16 vCPUs (AMD EPYC).", "PBEsol single points of the bicrystal and the perfect crystal, in our DFT code (124 atoms): 426 s on 16 vCPUs (Intel Xeon).", "PBEsol single point of the cleaved cell, in our DFT code (248 atoms): 22 s on one H100.", "PBEsol single point of the bicrystal, on the k-points of its wider cleaved cell, in our DFT code (124 atoms): 11 s on one H100.", "r²SCAN single points of the bicrystal and the perfect crystal, in our DFT code (248 atoms): 186 s on 32 vCPUs (AMD EPYC).", "search for the perfect crystal's weakest flat cut, on the learned potential PET-MAD (20 atoms): 18 s on 8 vCPUs (AMD EPYC).", "r²SCAN relaxation and single point of the cleaved cell, in our DFT code (20 atoms): 38 s on 8 vCPUs (AMD EPYC)."]}